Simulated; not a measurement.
{"material": "amorphous SiO₂/largely crystalline HfO₂ with an oxide layer of 75% Ce and 25% Dy", "family": "dipole layers between amorphous silica and largely crystalline hafnia", "design": {"dopant": "Ce", "codopant": "Dy", "share": 25}, "added_cations_1e14_per_cm2": {"Ce": 5.44, "Dy": 1.81}, "method": "Learned potentials made this structure. NEP89 quenched the two films, and PET-MAD relaxed them, and then, with every mass set to 25 u, melted the middle of the stack at 5000 K, held it at 3200 K for 4.5 ps, cooled it to 1400 K in 9 ps and then to 100 K, and relaxed it. r²SCAN in our DFT code at 500 eV (PAW, Γ point, dipole correction) then relaxed it for up to 12 steps, towards 0.12 eV/Å. Atoms tagged 0 stayed where the potentials put them, and those tagged 2 moved as one body. The undoped stacks' and crystalline oxides' values were calculated beforehand in our DFT code, with the same PAW files. A threshold shift is the vacuum step of a blank, which is the same stack with a layer of HfO₂, less this stack's. The learned potential is poor for open 4f shells, so it melted Y in place of Dy, and only the DFT relaxation tells the two apart. There Dy is trivalent, with its 4f electrons held in the core, so their levels are left out of the gap.", "check_against_measurements": "This method missed its check: for six elements, differences between mean shifts were 0.32 V off, where 0.25 was allowed and predicting no change gives 0.44. That supports a large change's direction, and not its size. The other quantities are unchecked. No measured shift was compared for Ce. Measured with Dy alone, in other stacks: about −0.25 V from a 1 nm cap, of which an unknown share reached the interface (Van Elshocht et al., Journal of Vacuum Science and Technology B 27, 209, 2009).", "limits": "There is no silicon channel, gate metal or fixed charge, and the layer was put at the interface by hand. The potentials have no explicit long-range electrostatics. PET-MAD's energies favour large dipoles more than r²SCAN's do, so it probably exaggerates differences between layers. The slab's free faces can set its gap. The melt's height is fixed by an assumed volume for each oxide, which the added thickness mostly repeats.", "note": "This is one small glass. Its step scatters from glass to glass by 0.6 to 1.2 V, depending on the layer, so only the mean of many is a prediction. A state's shares are as our DFT code divides it among the atoms, and another division would give other shares.", "caution": "Some of these results are doubtful; see the notes after them.", "zero_of_the_shifts": "The blank only adds HfO₂ to HfO₂, which should shift nothing, yet its vacuum step lies 0.26 ± 0.05 V from that of the stack with no layer, for an unknown cause. So the zero of these shifts is unsure by about that much, and those from the blank were mostly more negative than the measured ones.", "threshold_shift_of_all_cells_V": {"mean": -0.391, "standard_error": 0.057, "cells": 126, "mean_from_the_stack_with_no_layer": -0.13}, "r2SCAN": {"vacuum_step_hafnia_less_silica_eV": -0.865, "slab_gap_eV": 1.149, "highest_filled_state_shares": {"Si": 0.01, "O": 0.73, "Hf": 0.0, "Dy": 0.0, "Ce": 0.26}, "lowest_empty_state_shares": {"Si": 0.0, "O": 0.03, "Hf": 0.0, "Dy": 0.0, "Ce": 0.96}, "threshold_shift_V": -1.217, "largest_force_left_eV_per_angstrom": 0.094, "dopants": {"Ce": {"effective_coordination_number": 4.73, "oxygen_bond_angstrom": 2.186, "share_of_its_oxygens_on_Si": 0.3, "share_of_its_oxygens_on_Hf": 0.52}, "Dy": {"effective_coordination_number": 6.18, "oxygen_bond_angstrom": 2.275, "share_of_its_oxygens_on_Si": 0.33, "share_of_its_oxygens_on_Hf": 0.67}}, "Si_O_Si_bridges": 41, "oxygens_on_one_Si": 14, "O_O_bonds": 0}, "structure_from_the_learned_potentials": {"cell_angstrom": [10.5, 10.5, 29.0], "elements": "Si Si Si O O Si O Si O O O O O Si O Si O Si O O O Si O O Si O O O O O Si Si Si O Si Si O Si O O O O Si O Si O O O O O Si Si O O O Si Si O O O Si O O Si O O O O O O O O Hf O O O Hf O O O O O O O O O O O Hf Hf O O O O Hf O Hf Hf Hf Hf Hf O O O O Hf O Hf O Hf Hf O O O O Hf O O Hf O Hf Hf Hf O O Hf Hf O Hf Hf O O O O Hf O O O O O O O O O Dy Ce O O O O O O Ce O O O O Dy O O Ce O O O Ce Ce Ce", "tags": "10000010011110101010001000001111110011000001101000111111111011110110100012221221221222211111122111212121121212221121112221122111221221211122122111111111111111111111111", "positions_angstrom": [[7.73, 6.908, 12.639], [4.351, 6.326, 8.626], [2.448, 8.462, 7.778], [2.838, 4.144, 5.937], [7.627, 9.33, 5.08], [5.653, 1.527, 7.527], [5.009, 0.909, 8.86], [7.677, 0.293, 5.774], [6.146, 0.677, 6.208], [9.883, 5.229, 15.577], [6.825, 6.226, 13.787], [4.111, 6.157, 10.227], [6.628, 7.698, 11.69], [7.079, 5.138, 5.88], [9.99, 0.854, 16.471], [1.261, 4.443, 6.187], [1.556, 4.33, 10.552], [0.442, 7.311, 6.128], [4.994, 9.532, 10.553], [1.574, 8.473, 6.394], [0.241, 3.421, 5.386], [9.214, 2.897, 5.702], [7.949, 9.894, 18.28], [8.537, 1.519, 5.043], [8.112, 7.9, 5.71], [5.745, 7.101, 8.468], [7.882, 7.853, 7.331], [10.353, 6.924, 7.579], [9.642, 4.251, 9.783], [0.078, 0.001, 10.982], [10.481, 7.738, 9.025], [9.099, 10.201, 10.256], [9.207, 5.662, 10.447], [10.447, 6.709, 10.288], [7.291, 6.694, 8.32], [4.309, 4.074, 6.616], [5.899, 9.899, 13.073], [8.859, 0.653, 15.229], [3.362, 9.729, 8.125], [4.557, 2.524, 6.928], [8.149, 4.062, 5.318], [8.451, 0.153, 7.192], [8.473, 1.536, 8.06], [9.391, 8.91, 9.323], [3.991, 10.366, 9.532], [7.405, 5.312, 7.472], [1.43, 8.427, 9.038], [3.285, 7.091, 7.692], [7.002, 2.208, 8.13], [9.685, 7.836, 5.275], [6.269, 9.322, 11.605], [1.188, 0.427, 16.31], [8.034, 6.442, 9.666], [8.828, 7.818, 13.386], [7.629, 1.74, 15.349], [1.248, 1.167, 10.632], [1.582, 3.728, 12.086], [8.901, 1.118, 9.528], [0.868, 2.152, 9.358], [4.376, 4.826, 8.05], [0.695, 5.306, 14.6], [3.06, 3.806, 12.705], [0.601, 4.537, 13.139], [0.652, 3.78, 9.286], [0.984, 4.418, 7.807], [2.708, 0.507, 10.322], [1.895, 1.523, 15.406], [9.368, 2.627, 7.3], [3.999, 6.708, 13.508], [7.318, 6.586, 5.145], [1.026, 5.926, 5.55], [5.529, 4.662, 5.69], [4.099, 7.974, 18.393], [3.86, 6.397, 22.134], [6.347, 1.151, 23.893], [3.86, 9.897, 22.136], [9.239, 1.073, 18.62], [6.39, 6.398, 21.936], [1.142, 6.393, 21.958], [4.479, 4.323, 16.572], [6.346, 4.648, 23.891], [3.548, 1.143, 23.954], [7.8, 4.592, 19.791], [8.787, 8.145, 23.957], [1.102, 4.644, 23.914], [6.347, 8.154, 23.886], [9.116, 2.89, 22.142], [5.08, 4.322, 14.127], [6.535, 9.878, 19.776], [1.281, 7.533, 16.386], [7.745, 8.133, 20.108], [10.468, 2.818, 18.343], [5.235, 8.114, 20.235], [6.389, 9.904, 21.932], [2.399, 6.394, 23.537], [1.108, 9.432, 15.626], [1.429, 6.362, 19.856], [9.24, 8.219, 18.693], [10.234, 1.142, 22.437], [1.416, 2.934, 19.824], [7.64, 9.895, 23.521], [7.179, 4.91, 16.266], [1.144, 9.895, 21.956], [9.664, 8.045, 16.56], [7.957, 9.777, 15.408], [2.398, 2.893, 23.537], [2.568, 4.621, 20.229], [10.231, 4.642, 22.439], [2.53, 1.167, 20.081], [7.64, 6.395, 23.524], [2.399, 9.894, 23.538], [9.116, 9.893, 22.14], [2.83, 6.223, 18.334], [5.133, 9.761, 18.154], [6.391, 2.893, 21.934], [6.712, 2.845, 19.871], [5.357, 6.356, 18.256], [7.812, 1.154, 20.073], [7.639, 2.891, 23.523], [3.547, 8.144, 23.953], [4.978, 4.647, 22.418], [3.987, 4.598, 18.671], [6.704, 6.372, 19.796], [1.144, 2.888, 21.955], [3.862, 2.896, 22.138], [1.393, 10.043, 19.86], [6.436, 3.087, 16.445], [8.107, 6.557, 18.141], [4.977, 8.148, 22.415], [4.979, 1.147, 22.417], [5.298, 1.11, 20.234], [1.103, 8.146, 23.914], [8.786, 4.641, 23.955], [0.337, 6.651, 18.138], [10.232, 8.145, 22.439], [0.05, 4.754, 20.145], [5.294, 4.645, 20.292], [10.411, 9.872, 18.55], [1.103, 1.146, 23.914], [8.789, 1.141, 23.956], [9.728, 0.474, 13.904], [9.117, 6.394, 22.145], [3.546, 4.646, 23.952], [0.025, 8.044, 20.337], [3.958, 1.209, 18.337], [8.169, 6.982, 15.613], [0.909, 6.968, 14.488], [5.455, 2.942, 18.312], [7.896, 2.655, 17.921], [2.026, 4.897, 15.42], [6.096, 7.948, 15.83], [2.525, 8.381, 19.599], [5.912, 10.124, 15.246], [4.943, 1.583, 15.957], [7.738, 9.946, 11.104], [2.04, 0.207, 17.696], [10.477, 1.196, 20.308], [3.283, 3.118, 15.017], [2.739, 3.057, 18.245], [2.095, 9.457, 12.795], [4.875, 6.136, 15.459], [3.272, 7.924, 16.495], [1.213, 2.139, 11.935], [8.525, 5.65, 11.906], [0.392, 9.181, 13.33], [9.288, 4.617, 18.057], [4.679, 5.408, 12.228]]}, "structure_after_r2SCAN": {"cell_angstrom": [10.5, 10.5, 29.0], "elements": "Si Si Si O O Si O Si O O O O O Si O Si O Si O O O Si O O Si O O O O O Si Si Si O Si Si O Si O O O O Si O Si O O O O O Si Si O O O Si Si O O O Si O O Si O O O O O O O O Hf O O O Hf O O O O O O O O O O O Hf Hf O O O O Hf O Hf Hf Hf Hf Hf O O O O Hf O Hf O Hf Hf O O O O Hf O O Hf O Hf Hf Hf O O Hf Hf O Hf Hf O O O O Hf O O O O O O O O O Dy Ce O O O O O O Ce O O O O Dy O O Ce O O O Ce Ce Ce", "tags": "10000010011110101010001000001111110011000001101000111111111011110110100012221221221222211111122111212121121212221121112221122111221221211122122111111111111111111111111", "positions_angstrom": [[7.907, 6.938, 12.502], [4.351, 6.326, 8.626], [2.448, 8.462, 7.778], [2.838, 4.144, 5.937], [7.627, 9.33, 5.08], [5.653, 1.527, 7.527], [5.045, 0.886, 8.853], [7.677, 0.293, 5.774], [6.146, 0.677, 6.208], [10.311, 5.237, 15.482], [7.086, 6.411, 13.776], [4.101, 6.162, 10.213], [6.766, 7.687, 11.576], [7.079, 5.138, 5.88], [10.446, 0.875, 16.158], [1.261, 4.443, 6.187], [1.674, 4.299, 10.454], [0.442, 7.311, 6.128], [5.069, 9.511, 10.523], [1.574, 8.473, 6.394], [0.241, 3.421, 5.386], [9.214, 2.897, 5.702], [8.432, 10.003, 17.943], [8.537, 1.519, 5.043], [8.112, 7.9, 5.71], [5.745, 7.101, 8.468], [7.882, 7.853, 7.331], [10.353, 6.924, 7.579], [9.696, 4.171, 9.778], [0.167, -0.002, 10.89], [10.497, 7.713, 9.029], [9.154, 10.208, 10.246], [9.253, 5.589, 10.399], [10.482, 6.646, 10.26], [7.291, 6.694, 8.32], [4.309, 4.074, 6.616], [6.026, 9.824, 13.057], [9.278, 0.651, 14.946], [3.362, 9.729, 8.125], [4.557, 2.524, 6.928], [8.149, 4.062, 5.318], [8.451, 0.153, 7.192], [8.473, 1.536, 8.06], [9.406, 8.878, 9.349], [4.038, 10.337, 9.525], [7.405, 5.312, 7.472], [1.438, 8.412, 9.04], [3.285, 7.091, 7.692], [7.002, 2.208, 8.13], [9.685, 7.836, 5.275], [6.348, 9.3, 11.565], [1.647, 0.477, 15.988], [8.083, 6.384, 9.624], [9.132, 7.796, 13.077], [8.062, 1.74, 15.125], [1.32, 1.162, 10.566], [1.778, 3.698, 11.977], [8.933, 1.122, 9.516], [0.924, 2.114, 9.28], [4.376, 4.826, 8.05], [1.092, 5.316, 14.475], [3.293, 3.725, 12.516], [0.868, 4.557, 13.035], [0.706, 3.736, 9.257], [0.984, 4.418, 7.807], [2.795, 0.545, 10.292], [2.304, 1.564, 15.041], [9.368, 2.627, 7.3], [4.309, 6.594, 13.332], [7.318, 6.586, 5.145], [1.026, 5.926, 5.55], [5.529, 4.662, 5.69], [4.622, 8.092, 18.052], [4.401, 6.514, 21.797], [6.888, 1.268, 23.556], [4.401, 10.014, 21.798], [9.743, 1.188, 18.296], [6.93, 6.515, 21.599], [1.683, 6.51, 21.62], [4.975, 4.396, 16.23], [6.887, 4.766, 23.553], [4.088, 1.261, 23.617], [8.307, 4.712, 19.466], [9.328, 8.262, 23.619], [1.642, 4.761, 23.576], [6.888, 8.271, 23.549], [9.657, 3.008, 21.804], [5.524, 4.23, 13.754], [7.055, 10.002, 19.448], [1.792, 7.608, 16.163], [8.258, 8.252, 19.806], [10.968, 2.912, 17.997], [5.749, 8.243, 19.87], [6.93, 10.022, 21.595], [2.94, 6.512, 23.2], [1.641, 9.47, 15.34], [1.936, 6.474, 19.521], [9.748, 8.331, 18.408], [10.775, 1.259, 22.099], [1.917, 3.047, 19.478], [8.181, 10.013, 23.184], [7.661, 4.973, 16.02], [1.684, 10.013, 21.618], [10.181, 8.169, 16.283], [8.394, 9.762, 15.114], [2.939, 3.01, 23.199], [3.095, 4.757, 19.874], [10.772, 4.759, 22.102], [3.053, 1.294, 19.758], [8.18, 6.512, 23.186], [2.939, 10.012, 23.2], [9.657, 10.01, 21.802], [3.279, 6.348, 17.899], [5.625, 9.894, 17.775], [6.932, 3.011, 21.596], [7.222, 2.951, 19.544], [5.812, 6.437, 17.952], [8.337, 1.258, 19.763], [8.18, 3.009, 23.185], [4.088, 8.262, 23.616], [5.519, 4.764, 22.08], [4.483, 4.719, 18.337], [7.201, 6.484, 19.468], [1.685, 3.006, 21.617], [4.403, 3.013, 21.8], [1.914, 10.172, 19.529], [6.906, 3.18, 16.145], [8.568, 6.699, 17.823], [5.518, 8.266, 22.078], [5.52, 1.264, 22.079], [5.82, 1.221, 19.885], [1.644, 8.263, 23.576], [9.326, 4.759, 23.617], [0.788, 6.744, 17.852], [10.773, 8.262, 22.102], [0.572, 4.855, 19.806], [5.811, 4.762, 19.961], [10.904, 9.979, 18.255], [1.644, 1.263, 23.576], [9.33, 1.258, 23.618], [10.113, 0.488, 13.609], [9.658, 6.511, 21.807], [4.087, 4.763, 23.614], [0.56, 8.146, 20.011], [4.449, 1.342, 18.025], [8.603, 7.137, 15.417], [1.283, 6.966, 14.333], [5.934, 3.077, 18.01], [8.383, 2.752, 17.624], [2.464, 4.905, 15.21], [6.544, 8.03, 15.806], [3.033, 8.493, 19.218], [6.298, 10.133, 15.225], [5.368, 1.651, 15.746], [7.789, 9.984, 11.086], [2.516, 0.334, 17.377], [11.009, 1.319, 19.966], [3.718, 3.141, 14.778], [3.225, 3.18, 17.891], [2.346, 9.184, 12.297], [5.244, 6.26, 15.188], [3.82, 8.043, 16.127], [1.312, 2.141, 11.855], [8.522, 5.549, 11.837], [0.73, 9.113, 13.084], [9.765, 4.709, 17.744], [4.954, 5.238, 11.997]]}, "notes_on_the_results": {"known_limit": "Where our DFT code holds a lanthanide's 4f shell in the core, it uses pslibrary's PAW files with an added f projector. That projector was set by agreement with VASP, so a repeat in VASP isn't wholly independent. "}, "run_times": ["melt and quench of 2 cells with the learned potential PET-MAD, 64 runs (167 atoms): 2,269 to 6,037 s each on 4 vCPUs (AMD EPYC, Intel Xeon).", "r²SCAN relaxation in our DFT code, 127 runs (167 atoms): 453 to 4,989 s each on 16 vCPUs (AMD EPYC, Intel Xeon).", "HSE06 single point in our DFT code, 4 runs (167 atoms): 740 to 1,771 s each on 16 vCPUs (Intel Xeon).", "r²SCAN relaxation in our DFT code, with no result as it passed its time limit: 21,604 s on 16 vCPUs (Intel Xeon)."]}